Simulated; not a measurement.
{"formula": "BaCuInP2", "space_group": "C2/m", "property": "effective masses", "method": {"name": "r²SCAN without spin–orbit coupling or phonons, as the bare bands' conductivity masses, averaged over each edge's carriers at 300 K", "program": "The DFT code and BoltzTraP2 26.3.1"}, "notes": ["A carrier's mass is the harmonic mean over directions.", "The distance to the next band is the least at one k-point, among the states within 0.1 eV of the edge.", "Coordinates of k are in the reciprocal axes of the conventional cell."], "caution": "Some of these results are doubtful; see the notes after them.", "values": {"electron_mass_mₑ": 0.31, "electron_masses_by_direction_mₑ": {"along b": 0.19, "at 12° from the normal to the bc plane": 0.32, "at 12° from c": 0.73}, "electron_density_of_states_mass_mₑ": 0.59, "effective_density_of_conduction_states_at_300_K_per_cm3": 1.1e+19, "conduction_bottom_at": "near k = (0.84, 0, 0.24)", "distance_to_the_next_conduction_band_eV": 0.13, "hole_mass_mₑ": 0.6, "hole_masses_by_direction_mₑ": {"along b": 0.23, "normal to the ab plane": 2.0, "along a": 4.2}, "hole_density_of_states_mass_mₑ": 1.2, "effective_density_of_valence_states_at_300_K_per_cm3": 3.5e+19, "valence_top_at": "zone-boundary point k = (0, 0, 0.5)", "distance_to_the_next_valence_band_eV": 0.24}, "structure": {"cell": {"a": 12.909, "b": 4.181, "c": 9.153, "beta": 98.58}, "sites": [["Ba", "4i", 0.164, 0, 0.1852], ["Cu", "4i", 0.1696, 0, 0.5686], ["In", "4i", 0.4481, 0, 0.315], ["P", "4i", 0.1292, 0, 0.8271], ["P", "4i", 0.3601, 0, 0.5631]], "relaxed_in": "r²SCAN", "starting_structure": "a calculated one from the Alexandria database"}, "ground_state": {"method": "r²SCAN", "program": "dft", "energy_above_hull_meV_per_atom": 63, "magnetic_order": "none"}, "notes_on_the_results": {"notes": ["HSE06 puts the conduction bottom at Γ, so the electrons' masses may differ from these.", "The gap of these bands, 0.45 eV, is well under HSE06's with spin–orbit coupling, 0.83, so a light band's mass is probably too light.", "The remaining notes are on the crystal's structure and ground state.", "In r²SCAN, a gap as narrow as this crystal's is often half the real one, or less."], "on_the_method": {"known_error": "These bands' gap is far from HSE06's, which our tests don't cover, and a light band's mass can then be off by a factor of two or more."}}, "run_times": {"this_property": ["r²SCAN single point with band energies, 6 runs (10 atoms, 108 k-points): from 8 s (bands at 64 k-points) to 14 s (bands at 247 k-points) on 16 vCPUs (AMD EPYC), summing to 68 s.", "r²SCAN single point with band energies (10 atoms, 108 k-points, bands at 1 k-point): 9 s on 4 vCPUs (AMD EPYC).", "BoltzTraP2, band interpolation and Boltzmann transport (10 atoms, 4 bands, 603 irreducible k-points): 25 s on 4 vCPUs (Intel Xeon).", "Together these used 20 vCPU-minutes."]}}